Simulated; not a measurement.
{"formula": "Sc5SiTe5", "space_group": "C2/m", "property": "surface energy and work function", "of": {"face": "(0 1 0)", "termination": "Sc5SiTe5, with Sc5SiTe5 at 2.89 Å beneath it as cut"}, "method": {"name": "r²SCAN+rVV10 on a slab", "program": "dft", "known_error": "In our r²SCAN tests, work functions were 0.2 eV too low on average and up to 0.7 (37 faces of 16 crystals), and five elements' mean surface energies within 21% of measurement; compounds' are untested."}, "notes": ["The surface stress is rough: in our test on one face of a metal, it went from 0.8 to 1.9 N/m with the mesh and the thickness.", "The cut breaks 8.0 Sc–Te (2.90 Å) and 2.0 Sc–Si (2.89 Å) bonds per nm², for the two new faces together.", "The slab is bare and stoichiometric. A learned potential (PET-OMat) chose its cut and starting positions, from which r²SCAN+rVV10 relaxed it. A reconstruction may have been missed, and no other thickness was tried.", "The values leave out spin–orbit coupling."], "values": {"surface_energy_J_per_m2": 0.54, "work_function_eV": 4.08, "tensile_surface_stress_averaged_over_directions_N_per_m": 1.2, "outer_atoms_move_out_from_slab_middle_A": {"Sc": {"least": -0.3, "greatest": -0.18}, "Te": {"least": 0.17, "greatest": 0.55}, "Si": -0.13}}, "structure": {"cell": {"a": 12.921, "b": 5.779, "c": 8.133, "beta": 108.69}, "sites": [["Sc", "2a", 0, 0, 0], ["Sc", "4i", 0.3447, 0, 0.1579], ["Sc", "4i", 0.3459, 0, 0.686], ["Si", "2b", 0, 0.5, 0], ["Te", "2d", 0, 0.5, 0.5], ["Te", "4i", 0.1648, 0, 0.8267], ["Te", "4i", 0.1723, 0, 0.3351]], "relaxed_in": "r²SCAN+rVV10", "starting_structure": "a calculated one from the Alexandria database", "slab": {"atoms": 44, "thickness_A": 11.6, "surface_cell": {"a": 8.13, "b": 12.87, "gamma": 108.1}}}, "ground_state": {"method": "r²SCAN+rVV10", "program": "dft", "energy_above_hull_meV_per_atom": 33, "magnetic_order": "none"}, "run_times": {"this_property": ["The learned potential PET-OMat, first guess at the structure, which DFT may not use (11 atoms): 7 s on 4 vCPUs (Intel Xeon).", "The learned potential PET-OMat, screening and relaxations of candidate slabs, 3 runs (at most 112 atoms): from 41 s (1 face) to 3.6 min (15 faces) on 16 vCPUs, summing to 5.2 min.", "r²SCAN+rVV10 relaxation in a fixed cell, 3 runs (cell with vacuum): from 47 s (22 atoms, 28 k-points, 4 steps) to 97 s (44 atoms, 24 k-points, 4 steps) on 16 vCPUs (AMD EPYC), summing to 3.2 min.", "r²SCAN+rVV10 single point, 6 runs: from 25 s (11 atoms, 720 k-points) to 94 s (11 atoms, 805 k-points) on 16 vCPUs (AMD EPYC), summing to 6.8 min.", "Together these used 4.1 vCPU-hours.", "These runs were for 3 cuts of its faces together."]}}